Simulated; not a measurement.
{"formula": "LiLa2AgO2Se2", "space_group": "P-4m2", "property": "spin–orbit splittings at the band edges", "method": {"name": "r²SCAN with spin–orbit coupling", "program": "dft", "known_error": "In our tests on 11 semiconductors with no atom heavier than tellurium, r²SCAN's split-off energies were typically 5% under the measured ones (in Carrier and Wei, arXiv:cond-mat/0403409), while its gaps are usually too narrow, and its spin splittings have had only one test against measurement (Sakano et al., arXiv:1205.3005)."}, "notes": ["The bands, and so the gap, were made self-consistent with spin–orbit coupling, with no atom moved.", "The remaining notes are on the crystal's structure and ground state.", "r²SCAN puts Cu's and Ag's filled d levels too high, so such a compound's gap is typically 0.6 to 1.1 eV too narrow, and can close."], "caution": "Some of these results are doubtful; see the notes after them.", "structure": {"cell": {"a": 4.12, "c": 9.234}, "sites": [["Li", "1a", 0, 0, 0], ["Ag", "1b", 0.5, 0.5, 0], ["La", "2g", 0, 0.5, 0.3692], ["O", "1c", 0.5, 0.5, 0.5], ["O", "1d", 0, 0, 0.5], ["Se", "2g", 0, 0.5, 0.8162]], "relaxed_in": "r²SCAN", "starting_structure": "a calculated one from the Open Quantum Materials Database"}, "values": {"r²SCAN_gap_without_the_coupling_eV": 2.5, "r²SCAN_gap_with_the_coupling_eV": 2.41, "valence_top_at": "Γ", "conduction_bottom_at": "Γ", "valence_spin_splitting_meV": 0, "valence_spin_splitting_coefficient_α_eV_Å": 0.07, "conduction_spin_splitting_meV": 0, "conduction_spin_splitting_coefficient_α_eV_Å": 0.07}, "ground_state": {"method": "r²SCAN", "program": "dft", "energy_above_hull_meV_per_atom": 2, "magnetic_order": "none"}, "notes_on_the_results": {"notes": ["Without the coupling, the valence edge at Γ has three levels within 466 meV. With it, the second pair of levels there lies 137 meV lower than the first, and the third 582 meV lower. The closest fit to one threefold level has a split-off energy of 250 meV. That doesn't count as a value, since levels so far apart may be unrelated, and fit by chance.", "Without the coupling, the conduction edge isn't a threefold level that lies clear of the other bands, so it gets no split-off energy.", "Spins at the valence edge: the band's two branches lie within 1 meV of each other. Near Γ they part by 2αk, with a linear coefficient α of 0.07 eV Å across [0 0 1] and next to nothing along it. The two branches carry next to no spin.", "Spins at the conduction edge: the band's two branches lie within 1 meV of each other. Near Γ they part by 2αk, with a linear coefficient α of 0.07 eV Å across [0 0 1] and next to nothing along it. The spins turn the opposite way to k as k goes round the point, in Dresselhaus's pattern. Their component along any one axis makes up at most 50% of their squared length, with each direction of k weighted by its splitting squared. Rashba's pattern makes up 0% of the spins' squared length, with the same weights."]}, "run_times": {"this_property": ["r²SCAN+SOC single point with band energies (8 atoms, 64 k-points, with a search for the band edges over many further k-points): 15 s on 16 vCPUs (AMD EPYC)."]}}